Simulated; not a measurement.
{"formula": "Cu2MgO4", "space_group": "I4_1/a", "property": "point defect", "of": {"defect": "Cr on Mg's site"}, "method": {"name": "r²SCAN supercell at one k-point, searched from several starting structures in PBEsol, relaxed in VASP, given its energies by single points in our DFT code, corrected for its size, and set against HSE06's band edges", "program": "VASP 6.6.1 for the supercells' structures, with our DFT code for their energies, our DFT code for the band edges and the permittivity, and pydefect 0.10.1 for the correction", "known_error": "Twenty-nine levels of Ti to Cu, nearly all in tetrahedral semiconductors, were 0.2 eV from measured ones on average, but both in gaps of over 3.5 eV were 0.8 too high; formation energies were 0.5 eV off for Schottky and Frenkel pairs, nearly all in halides, and a like calculation of neutral oxygen vacancies was 0.8 eV off. All those tests but the oxygen vacancies' had VASP's energies for the supercells, and not our DFT code's. The cells weren't relaxed again in our DFT code, which would usually change the energies only slightly."}, "notes": ["Charges from +4 to 0 were calculated, in a supercell of 84 atoms whose images lie 9.7 Å apart. There, at one mean-value k-point, away from Γ, VASP relaxed 28 defect structures with PBEsol, and then, with r²SCAN, the best at each charge that the defect held. A relaxation stops, often at its first step in the second functional, once it is predicted to gain under 4 meV more in the first or 8 meV in the second, and that gain is counted. One that runs out of steps may have up to 50 meV left. The size correction (after Kumagai and Oba) uses a static permittivity of 11 to 24 by axis.", "Only the nearest neighbours are listed, so longer bonds may be left out.", "The remaining notes are on the crystal's structure and ground state.", "In our tests on oxides and fluorides of Cu or Ag that is beyond divalent, the gap in r²SCAN was typically 45 to 65% narrower than HSE06's, which may itself be too wide."], "caution": "Some of these results are doubtful; see the notes after them.", "structure": {"origin_choice": 2, "cell": {"a": 5.368, "c": 9.313}, "sites": [["Cu", "8c", 0, 0, 0], ["Mg", "4b", 0, 0.25, 0.625], ["O", "16f", 0.1569, 0.0468, 0.8272]], "relaxed_in": "r²SCAN", "starting_structure": "a calculated one from the Materials Project"}, "values": {"host_band_gap_eV": 2.12, "stable_charges": [2, 1, 0], "further_charges_may_be_stable": true, "transition_levels": [{"charges": "+2/+1", "above_valence_band_eV": 1.72, "below_conduction_band_eV": 0.4}, {"charges": "+1/0", "above_valence_band_eV": null, "below_conduction_band_eV": null}], "formation_energy_with_fermi_level_at_valence_band_top_eV": {"+2": -0.43, "+1": 1.28, "0": null}, "formation_energy_with_fermi_level_in_mid_gap_eV": 1.68, "growth_for_these_energies": {"chemical_potentials_from_elements_at_0_K_eV": {"Cr": -7.72, "Mg": -5.95}, "in_equilibrium_with": ["the phases into which the crystal would decompose, in its place", "solid MgO from the Materials Project", "solid MgCrO₄ from the Materials Project"]}, "unpaired_electrons": {"+2": 2, "+1": 3}}, "ground_state": {"method": "r²SCAN", "program": "our DFT code", "energy_above_hull_meV_per_atom": 12, "magnetic_order": "none"}, "notes_on_the_results": {"notes": ["Aligned by the mean electrostatic potential, HSE06's valence-band top lies 0.93 eV below r²SCAN's, and its conduction-band bottom 0.33 eV above r²SCAN's, whose gap is 0.86 eV with the supercell's settings. Unless it is said below, a deep level stays put while those edges move, so its depth changes by that edge's shift.", "The formation energies and levels are from single points in our DFT code with r²SCAN, at the same k-point, on the structures that VASP relaxed: the perfect cell's and the defect's at charges of +4, +3, +2 and +1. The elements' energies are our DFT code's too, as the chemical potentials are. The structures, the spins, the orbitals that decide which states count, the band masses and the relaxation that follows a capture are VASP's. So are r²SCAN's own gap and band edges above. Any other structure's energy is VASP's, plus the two codes' difference at the nearest of those charges.", "The level (+1/0) isn't given: a further electron may well be held like the one before it, but this method can't show how deeply. It isn't known whether the defect can turn negative. At a charge of +1 the electron has a wide orbital made of the band's own states, so that electron's energy is counted from the conduction-band bottom, and moves with it from r²SCAN to HSE06. It isn't clear whether one of its orbitals shifts with a band edge from r²SCAN to HSE06, which leaves its level (+3/+2) unsettled.", "At a charge of +3, with one unpaired electron and 64% of the atoms' spin on one Cr, it has 8 O at 1.98 to 2.20 Å, where Mg had 8 O at 2.19 to 2.33 Å. At a charge of +2, with two unpaired electrons and 79% of the atoms' spin on one Cr, it has 7 O at 1.98 to 2.51 Å, where Mg had 8 O at 2.19 to 2.33 Å (of which 1 O is now 2.55 Å away), and lies 0.3 Å off the site. At a charge of +1, with three unpaired electrons and 66% of the atoms' spin on one Cr, it has 8 O at 1.97 to 2.51 Å, where Mg had 8 O at 2.19 to 2.33 Å.", "By these energies the crystal can't form from O₂ at 1000 K and 1 bar (−1.10 eV for O), so, of the growths that its competing phases allow, the one that needs the least of that gas is taken, whether or not it is the best. These energies put the crystal 10 meV per atom above its competing phases of other formulas, which is within the functional's error, so it is taken as level with them, which narrows the chemical potentials' range or fixes them.", "The following capture's numbers are only for information, and aren't settled, since a carrier has a wide orbital, which so small a cell confines. At a charge of +1 the defect can capture a hole from the valence-band top, which frees 1.72 eV. The atoms then move, by 0.6 amu^½ Å in mass-weighted distance, and give 0.13 eV to phonons, so the emission peaks at 1.59 eV. Of that relaxation, 0.08 eV is the correction for the cell's size, mostly for the ions' polarisation beyond it. The motion and its forces are only those within the cell. They relax too little within the cell for the phonons' energy to be told from noise, but by a classical estimate the band is 0.19 eV wide at half its height at 300 K. As it came, that energy is 47 meV, for a Huang–Rhys factor of 2.7, which is only for information. The two states' parabolas cross 4.9 eV up, which is the classical barrier to capture without light. Any error in HSE06's gap passes into these energies.", "Where Cr has a partly filled d or f shell, its levels are less sure, since r²SCAN misplaces such a shell. At a charge of +4 a state with two unpaired electrons lay lowest in PBEsol, but had some of its charge in a band. So the one that was kept, with no unpaired electrons, may be an excited state, and that charge more stable than it seems.", "These further numbers aren't settled. A state at a charge of 0 isn't counted, since some of the charge is in a band. If it is counted, then by r²SCAN's own states, at +4, +3, +2, +1 and 0, (+1/0) lies 0.04 eV below the conduction-band bottom. A carrier in a wide orbital is counted from its band edge there, and moves with it from r²SCAN to HSE06. The energy of so spread an electron depends on the cell. At its one k-point, the perfect crystal's lowest empty level lies 0.14 eV above the conduction-band bottom.", "The energy at a charge of +3 turns on whether one of its orbitals shifts with a band edge from r²SCAN to HSE06, so neither that nor its levels are settled. Whether a charge more positive than +2 is stable isn't known, since that turns on an energy that this method can't give.", "These numbers aren't settled, and are only for information. With the Fermi level at the valence-band top, the formation energy came out at −0.50 eV at a charge of +4, −0.72 eV at +3 and 3.28 eV or less at 0. A bound isn't a run's energy, but that of the next charge with a weakly bound carrier added. Counted from the valence-band top, the runs put the level (+3/+2) at 0.28 eV.", "With the Fermi level less than 0.22 eV above the valence-band top its energy is below zero, so it would form until it had pushed the Fermi level back.", "The remaining notes are on the crystal's structure and ground state.", "The crystal's relaxation moved far from the starting structure."]}, "run_times": {"this_property": ["Our DFT code, r²SCAN single point, 6 runs: from 6 s (14 atoms, 75 k-points) to 65 s (84 atoms, 1 k-point, spin-polarised, charged cell) on 4 vCPUs, summing to 3.8 min.", "Our DFT code, HSE06 single point with band energies (14 atoms, 5×5×5 k-mesh, bands at 1 k-point): 52 s on 16 vCPUs (AMD EPYC).", "Our DFT code, r²SCAN single point with band energies (14 atoms, 128 k-points, bands at 4 k-points): 9 s on 4 vCPUs (AMD EPYC).", "Our DFT code, r²SCAN DFPT Γ-point phonons, permittivity and Born charges with their ground state (14 atoms, 6×6×6 k-mesh, further k-points of its own for the field's response): 41 s on 16 vCPUs (AMD EPYC).", "pydefect, finite-size charge corrections, 28 runs: 2 to 4 s each on 4 vCPUs (AMD EPYC), summing to 74 s.", "Its runs, timed or not, include those on the perfect crystal, and any on an element, but not those behind its hull of competing phases."]}}